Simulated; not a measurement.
{"formula": "LiGeSe2", "space_group": "P-1", "property": "self-trapping of a carrier as a small polaron", "of": {"carrier": "electron"}, "method": {"name": "r²SCAN supercell at one k-point, searched from several distortions in PBEsol, with the carrier's self-interaction avoided by taking its energy from an orbital of the distorted, neutral cell and its forces from a run with a twentieth of it, and corrected for the cell's size", "program": "VASP 6.6.1, with our DFT code for the permittivities, and pydefect 0.10.1 for the correction", "known_error": "In 34 cases in oxides and halides, of which only three were free holes, it agreed with measurement on whether a carrier traps itself."}, "notes": ["A starting distortion around a single atom was calculated for Ge, and for no other element.", "The remaining notes are on the crystal's structure and ground state.", "The gap in r²SCAN is typically 20 to 30% too narrow, by our tests."], "structure": {"cell": {"a": 6.873, "b": 8.739, "c": 10.722, "alpha": 74.21, "beta": 76.09, "gamma": 68.93}, "sites": [["Li", "1a", 0, 0, 0], ["Li", "1f", 0.5, 0, 0.5], ["Li", "2i", 0.0093, 0.3525, 0.6913], ["Li", "2i", 0.4697, 0.3136, 0.176], ["Ge", "2i", 0.0405, 0.0275, 0.2948], ["Ge", "2i", 0.0521, 0.742, 0.5962], ["Ge", "2i", 0.0674, 0.616, 0.947], ["Se", "2i", 0.231, 0.3289, 0.4197], ["Se", "2i", 0.2391, 0.1417, 0.0957], ["Se", "2i", 0.2438, 0.0181, 0.7482], ["Se", "2i", 0.2605, 0.6643, 0.0712], ["Se", "2i", 0.2735, 0.5305, 0.7441], ["Se", "2i", 0.2945, 0.7849, 0.3965]], "relaxed_in": "r²SCAN", "starting_structure": "a measured one from the Crystallography Open Database"}, "values": {"trapping_energy_eV": 0.0}, "ground_state": {"method": "r²SCAN", "program": "our DFT code", "energy_above_hull_meV_per_atom": 0, "magnetic_order": "none"}, "notes_on_the_results": {"notes": ["The supercell has 72 atoms, and its images lie 11.8 Å apart. In that cell, at one mean-value k-point, away from Γ, VASP relaxed six starting distortions with PBEsol, and then with r²SCAN the two lowest that stayed localised and the likeliest that didn't. In r²SCAN, at that k-point, the undistorted cell's lowest empty orbital is 55% on Se and 45% on Ge, counting only what lies within spheres about the atoms, which would miss much of it if it is s-like. The electron's level is the energy of the lowest empty orbital of the distorted, neutral cell.", "A localised electron is only metastable, and costs 0.04 eV more than a free one at the conduction-band bottom. So the trapping energy is given as 0, though that cost is within this method's error. Its level lies 0.80 eV below that edge, and the distortion costs 0.84 eV.", "26% of its orbital is on one Ge, with 49% in all on three Se nearby. The Ge's 3 bonds to Se, of 2.30 to 2.44 Å, lengthen by between 0.07 and 0.21 Å, and its bond to Ge, of 2.42 Å, lengthens by 0.03 Å.", "These energies already include pydefect's correction for the cell's small size, mostly for the ions' polarisation beyond it. It lowers the electron's energy by 0.16 eV and deepens its level by 0.34 eV, but those parts depend on the supercell, and only the totals belong to the crystal. The correction uses a high-frequency permittivity of 5.2 to 6.5 by axis, and a static permittivity of 11 to 22 by axis."]}, "run_times": {"this_property": ["Our DFT code, r²SCAN single point (24 atoms, 18 k-points): 18 s on 4 vCPUs (AMD EPYC).", "Our DFT code, r²SCAN DFPT Γ-point phonons, permittivity and Born charges with their ground state (24 atoms, 30 k-points, further k-points of its own for the field's response): 5.2 min on 16 vCPUs (AMD EPYC).", "Our DFT code, r²SCAN DFPT Γ-point phonons with their ground state (24 atoms, 120 k-points): 8.8 min on 16 vCPUs (AMD EPYC).", "pydefect, finite-size charge corrections, 7 runs: 3 to 7 s each on 4 vCPUs (AMD EPYC), summing to 34 s."]}}